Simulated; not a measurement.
{"formula": "ThOSe", "space_group": "P4/nmm", "property": "relaxed structure and ground state", "method": {"name": "PBEsol", "program": "dft", "in_general": "The crystal is relaxed with density functional theory in a plane-wave PAW code, using PBEsol, a GGA functional, with spin. DFT starts from a learned potential's guess (PET-MAD or PET-OMat) where that lies near the starting structure, and from the starting structure too where the guess goes far. A few collinear magnetic orders are tried wherever a moment survives, and the relaxation keeps the starting symmetry unless such an order lowers it. All this is at 0 K, for perfectly ordered crystals, without zero-point energy, spin–orbit coupling, a Hubbard U or long-range dispersion forces."}, "notes": ["Thorium has no stable isotope, so this crystal is radioactive."], "values": {"volume_Å3_per_atom": 18.6, "density_g_per_cm3": 9.73, "formation_energy_eV_per_atom": -2.973, "band_gap_eV": 0.58, "least_direct_gap_eV": 0.58, "magnetic_order": "none"}, "structure": {"origin_choice": 2, "cell": {"a": 3.996, "c": 6.988}, "sites": [["Th", "2c", 0.25, 0.25, 0.1883], ["O", "2a", 0.75, 0.25, 0], ["Se", "2c", 0.25, 0.25, 0.6358]], "relaxed_in": "PBEsol", "starting_structure": "a measured one from the Crystallography Open Database", "before_relaxation": {"space_group": "P4/nmm", "origin_choice": 2, "cell": {"a": 4.018, "c": 7.02}, "sites": [["Th", "2c", 0.25, 0.25, 0.1896], ["O", "2a", 0.75, 0.25, 0], ["Se", "2c", 0.25, 0.25, 0.6367]]}}, "measured": ["Measured at 100 K: a = 4.018 Å and c = 7.020 Å (Koscielski et al., Inorganic Chemistry, 2012; COD 4329800). The relaxed volume is 1.5% smaller. In the measured cell, the relaxed fractional coordinates put every atom within 0.01 Å of its measured place."], "notes_on_the_results": {"notes": ["Relaxed ThOSe: space group P4/nmm, 6 atoms in the primitive cell, 18.60 Å³ per atom, 9.73 g/cm³", "Neighbours: Th has 4 O at 2.39 Å and 5 Se (4 at 3.08 and 1 at 3.13 Å) [1 more Se at 3.86 Å]. O has 4 Th at 2.39 Å. Se has 5 Th (4 at 3.08 and 1 at 3.13 Å). The shortest Th–Th distance is 3.86 Å.", "Formation energy: −2.973 eV per atom, from fcc Th (space group Fm-3m), O₂ molecules and trigonal Se (space group P3_121).", "Magnetism: no moments survive from a start with parallel spins.", "Band gap (PBEsol): 0.58 eV, direct, at Γ."]}, "run_times": {"this_calculation": ["PBEsol single point, 3 runs (6 atoms): from 4 s (72 k-points, spin-polarised) to 7 s (512 k-points) on 4 vCPUs, summing to 16 s.", "PBEsol relaxation (6 atoms, 150 k-points, 6 steps): 7 s on 4 vCPUs (AMD EPYC).", "PBEsol single point with band energies, 2 runs (6 atoms, 192 k-points): 5 s (bands at 3 k-points) and 8 s (bands at 123 k-points) on 4 vCPUs.", "Together these used 2.4 vCPU-minutes."]}}